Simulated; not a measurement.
{"formula": "MnRh5S8", "space_group": "F-43m", "property": "magnetic ground state among collinear orders", "method": {"name": "r²SCAN", "program": "dft", "known_error": "On insulators without a U in our tests, it told rightly whether a magnet has a net moment or is an antiferromagnet in 124 of 135, missed measured ordered moments by 0.4 μB on average, and gave an order to 9 of 22 that really have none. Its competing phases and elements may have used any of our builds. Put on one zero, their energies agreed within 0.13 meV per atom in nine of ten, but about one magnetic run in fifty ended in another state."}, "notes": ["The moments are spins alone, and a site's is that within a sphere whose radius is about 0.4 of its atom's shortest bond.", "A label such as Rh1 counts that element's sites, in the structure's order."], "caution": "Some of these results are doubtful; see the notes after them.", "values": {"magnetic_order": "ferrimagnetic", "kind_of_order_is_decided_in_this_method": true, "net_moment_μB_per_formula_unit": 2.0, "magnetisation_T": 0.095, "site_moments_μB": {"Mn": 3.87, "Rh1": -1.05, "Rh2": -0.08, "S1": -0.05, "S2": -0.07}, "list_of_orders": [{"order": "parallel spins on Mn with Rh1 opposed", "energy_meV_per_magnetic_atom": 0}, {"order": "spins opposed in 1/4 of the Mn–Mn pairs at 7.02 Å", "energy_meV_per_magnetic_atom": 47}, {"order": "spins opposed in 2/3 of the Mn–Mn pairs at 7.02 Å", "energy_meV_per_magnetic_atom": 89}, {"order": "spins opposed in half of the Mn–Mn pairs at 7.02 Å", "energy_meV_per_magnetic_atom": 98}]}, "structure": {"cell": {"a": 9.928}, "sites": [["Mn", "4a", 0, 0, 0], ["Rh", "4c", 0.25, 0.25, 0.25], ["Rh", "16e", 0.6245, 0.6245, 0.6245], ["S", "16e", 0.3861, 0.3861, 0.3861], ["S", "16e", 0.8634, 0.8634, 0.8634]], "relaxed_in": "r²SCAN", "starting_structure": "a calculated one from the Alexandria database"}, "ground_state": {"method": "r²SCAN", "program": "dft", "energy_above_hull_meV_per_atom": 53}, "notes_on_the_results": {"notes": ["By their coarse meshes of k-points, the list's energies can be several meV off.", "Spins are opposed in all of the Mn–Rh1 pairs at 4.30 Å.", "This is the lowest state found from seven collinear starts. The list's distances and energies, per magnetic atom, are from rougher runs with fewer k-points, on the structure relaxed from parallel spins. With the two compared states relaxed and with the full k-points, the best other state of short period whose large spins aren't parallel (spins opposed in 2/3 of the pairs at 7.02 Å) lies 88 meV per magnetic atom higher. An order that turns over less often, as with two layers up and two down, or unevenly, as with one spin in four, lies closer to parallel spins, at +47 meV per magnetic atom in the rougher runs, but isn't counted as the best other state. The list leaves out further states, from +100 up. In the list, the state at +89 is a metal. The atoms that count as magnetic here are all of the Mn and 1/5 of the Rh.", "Calculated moments can open a gap as narrow as this crystal's in one that is really a metal, as r²SCAN's do in TaSe₂, though a real gap may also be wider.", "The ground state leaves out spin–orbit coupling, which is strong on Rh, and can change or remove the moments, and with them the order and any gap."]}}